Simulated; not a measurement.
{"material": "amorphous Ti₅₀Hf₃₃Al₁₇ oxide", "nominal_atomic_percent": {"Al": 5.83, "Hf": 11.32, "O": 65.69, "Ti": 17.15}, "how_its_cells_were_made": "The learned potential PET-MAD-S 1.6 cooled 6 melts of about 100 atoms (starting temperature 3800 to 4400 K) at 84 to 97 K/ps, with its pressure corrected to DFT's, to 45% of their starting temperature, and then to 300 K in a few ps. VASP, in r²SCAN+rVV10 without spin, then relaxed each glass's atoms and volume at 0 K. Springs kept the hot anions from pairing. So fast a quench leaves more disorder than a real glass has, and the composition may really crystallise or unmix.", "cell": "Number 5 of 6. One cell's values scatter about the glass's.", "atoms_in_the_cell": {"Al": 6, "Hf": 11, "O": 65, "Ti": 17}, "structure": {"method": "A learned potential's quench, last relaxed in r²SCAN+rVV10 by our DFT code.", "cubic_cell_side_angstrom": 10.585, "positions_angstrom": {"Al": [[7.14, 7.53, 10.17], [4.46, 5.91, 10.25], [9.5, 8.62, 1.42], [9.12, 3.69, 2.97], [5.2, 8.1, 8.21], [7.87, 1.13, 1.43]], "Hf": [[0.96, 4.18, 5.02], [1.73, 7.34, 1.26], [2.97, 0.83, 6.19], [4.79, 8.33, 2.09], [4.13, 3.87, 6.33], [6.13, 9.73, 5.41], [8.54, 1.79, 6.07], [8.44, 10.32, 9.0], [1.52, 3.38, 1.32], [10.14, 7.16, 9.38], [8.7, 4.3, 0.11]], "O": [[8.72, 3.41, 8.88], [5.2, 3.42, 8.03], [8.27, 6.14, 9.86], [2.24, 5.34, 1.78], [0.52, 9.33, 1.03], [5.41, 5.3, 5.99], [4.66, 10.5, 6.43], [8.57, 10.3, 2.21], [0.98, 7.86, 7.59], [3.45, 4.58, 9.67], [3.03, 2.35, 7.52], [0.57, 6.13, 5.66], [5.28, 5.06, 1.0], [6.02, 8.0, 6.6], [8.84, 2.58, 1.55], [0.45, 9.99, 3.34], [3.72, 7.24, 0.56], [6.55, 7.38, 1.34], [1.68, 2.21, 5.21], [4.67, 2.41, 5.09], [10.31, 6.99, 0.85], [5.46, 9.22, 3.71], [3.63, 3.18, 1.7], [2.5, 0.05, 4.37], [8.06, 4.93, 2.0], [1.85, 2.35, 10.19], [7.19, 0.61, 10.45], [2.82, 8.7, 2.45], [8.15, 9.42, 5.37], [5.69, 6.76, 9.3], [9.14, 8.07, 3.1], [6.62, 9.06, 9.1], [1.53, 7.68, 9.84], [7.98, 3.09, 4.22], [9.36, 8.65, 8.13], [8.3, 6.02, 6.69], [2.94, 4.45, 4.28], [9.61, 0.42, 7.25], [10.05, 3.41, 6.24], [9.77, 1.04, 4.55], [10.56, 8.66, 5.23], [7.53, 3.41, 6.82], [6.32, 1.76, 2.23], [1.35, 1.34, 1.89], [8.61, 8.64, 10.48], [9.86, 5.1, 3.88], [5.02, 9.94, 0.94], [6.75, 3.36, 10.38], [0.4, 3.15, 3.21], [7.24, 1.08, 7.86], [2.12, 10.28, 9.78], [0.99, 7.24, 3.25], [7.2, 6.48, 4.12], [10.41, 5.45, 8.42], [3.51, 7.4, 7.84], [0.01, 4.29, 0.51], [1.74, 10.13, 7.16], [2.41, 4.87, 6.68], [5.66, 4.07, 3.09], [6.91, 1.02, 5.05], [9.87, 0.6, 10.08], [4.7, 6.49, 3.1], [4.25, 9.5, 8.86], [2.72, 7.81, 5.27], [4.7, 1.79, 10.18]], "Ti": [[6.76, 6.43, 5.86], [2.41, 8.88, 8.67], [9.2, 4.56, 7.42], [0.89, 0.37, 0.29], [0.94, 1.2, 3.74], [10.54, 9.4, 6.88], [2.17, 6.74, 6.62], [6.56, 5.85, 2.5], [6.85, 2.8, 8.47], [3.79, 4.9, 2.78], [1.88, 8.89, 4.02], [9.2, 9.82, 3.95], [10.12, 6.85, 4.21], [6.25, 2.46, 4.01], [3.36, 2.83, 9.28], [5.4, 10.56, 9.99], [5.42, 3.12, 1.12]]}}, "density": {"method": "The volume that VASP's r²SCAN+rVV10 gave after the learned potential's quench.", "known_error": "It was 4% from the measured density (root mean square) in 45 oxide glasses and dense films.", "g_per_cm3": 5.57}, "thermal_conductivity": {"method": "Calculated by the harmonic theory of Allen and Feldman, in r²SCAN+rVV10 without spin, by our plane-wave PAW DFT code. That relaxed the cell's atoms again at its volume, to 0.003 eV/Å, and found its force constants by perturbation theory, at 500 eV and Γ. They were interpolated to 4×4×4 wavevectors, with the long-ranged forces of the Born charges. A mode's diffusivity sums its couplings to the others by the heat flux, and we gave that sum's delta function a Gaussian's standard deviation of 1.3 meV, which is four spacings of the lower half of the modes. The modes have Bose–Einstein statistics, and the structure is frozen at every temperature. Anharmonicity, the long free paths of sound waves, any electrons' heat and a film's interfaces are left out.", "known_error": "It usually reads low, and it failed its check on films. For about 55 bulk oxide glasses at room temperature, it gave a median 0.8 of the measured value, and 0.65 to 1.1 for eight in ten. About a quarter of those were measured as diffusivities, which we multiplied by our own heat capacities. For 19 oxide and nitride films the median was 0.8 too, but that range was 0.5 to 1.6, and it predicted the changes between one laboratory's films no better than assuming none. In–Zn and In–Ga–Zn oxides read 0.45 to 0.75, and no oxide of Hf or Zr could be checked. Other temperatures are nearly unchecked, and the cold values can be much lower still, as Si₃N₄'s was at 100 K.", "at_300_k_w_per_m_k": 0.884, "along_x_y_and_z_at_300_k_w_per_m_k": [0.876, 0.869, 0.907], "by_temperature_w_per_m_k": {"100 K": 0.381, "150 K": 0.561, "200 K": 0.701, "250 K": 0.806, "300 K": 0.884, "400 K": 0.984, "500 K": 1.04, "600 K": 1.08}}, "dielectric_response": {"method": "Perturbation theory in r²SCAN+rVV10 by our DFT code, on a shifted 2×2×2 mesh, with the ions' part from the harmonic modes at Γ. One soft mode can dominate that part in a cell.", "known_error": "These weren't themselves checked against measurements. In 356 oxide cells both constants were a median 2% above those of a method in VASP, whose static constant erred by about 25% against measured oxides. That one was 1.6 to 1.8 times too high for five of nine films with much La or Zr, and only 0.4 to 0.6 of the four highest measured constants, those of Nb₂O₅, SrTa₂O₆, LaLuO₃ and a bismuth borate.", "electronic_dielectric_constant": 4.47, "static_dielectric_constant": 18.3, "mean_born_charges_e": {"Al": 3.17, "Hf": 5.28, "O": -2.41, "Ti": 4.67}}, "run_times": ["r²SCAN+rVV10 relaxation, perturbation theory with a field and Allen–Feldman sums in our DFT code (99 atoms): 550 s on 16 vCPUs (AMD EPYC)."]}